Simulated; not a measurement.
{"formula": "Zr6PtIn2", "space_group": "P-62m", "property": "a calculation that gave no result", "of": {"calculation": "a calculation of field gradients", "settings": {"element": "Pt", "spin_orbit": false}}, "method": {"name": "a calculation of field gradients, for the crystal as relaxed in r²SCAN", "program": "dft"}, "caution": "The crystal's structure or ground state is in some doubt; see the notes after the results.", "structure": {"cell": {"a": 8.169, "c": 3.474}, "sites": [["Zr", "3f", 0.3957, 0, 0], ["Zr", "3g", 0.7438, 0, 0.5], ["Pt", "1a", 0, 0, 0], ["In", "2d", "1/3", "2/3", 0.5]], "relaxed_in": "r²SCAN", "starting_structure": "a calculated one from the Alexandria database"}, "ground_state": {"method": "r²SCAN", "program": "dft", "energy_above_hull_meV_per_atom": 15, "magnetic_order": "antiferromagnetic", "kind_of_order_is_decided_in_this_method": false}, "notes_on_the_results": {"notes": ["The electrons settled in another state when they were calculated again.", "The remaining notes are on the crystal's structure and ground state.", "The magnetic order is undecided, since the lowest states are too close to rank with confidence. DFT often gives a metal weak moments that the real one lacks, so this one's may not be real."]}, "run_times": {"this_calculation": ["r²SCAN single point with electric field gradients, 3 runs (18 atoms, spin-polarised, 800 eV cutoff): from 5.2 min (216 k-points) to 12 min (504 k-points) on 16 vCPUs (AMD EPYC), summing to 23 min."]}}